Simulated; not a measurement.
{"material": "amorphous C₅₂H₄₈ at 1.716 g/cm³", "family": "covalent amorphous films", "design": {"base": "C", "second": "H", "second_percent": 48, "third": null, "third_percent": 0, "fourth": null, "fourth_percent": 0, "packing": 75}, "nominal_atomic_percent": {"C": 52.0, "H": 48.0}, "method": "One cell of this glass, which learned potentials quenched from the melt and DFT then relaxed. One cell's values scatter about the glass's. Springs hindered gas molecules from forming while it was hot, and where there is Si they also hinder any O from bonding to C or H. The density is an input. So fast a quench leaves far more dangling bonds than a real film has, and the composition may really crystallise or unmix. VASP then calculated the cells in r²SCAN+rVV10 at one k-point, without spin. A cell counts as relaxed if no force is over 0.15 eV/Å. A learned potential proposes how the ions follow a strain or a field, and directions in which it slides are pinned. That can leave one cell's modulus a fifth too high. The moduli are Voigt's averages, an upper bound. Neighbours are counted within 0.4 Å of the sum of their covalent radii but not across four-membered rings, and their means are over the atoms other than hydrogen. The mean bond length averages each kind of bond's median, and leaves out bonds to hydrogen. The formation energy is from the elements' crystals and molecules, whose runs had their own cutoff and k-meshes, with no correction. The electrons' responses are plain r²SCAN's. The spectrum is of independent electrons on a finer mesh, with the empty bands raised by HSE06's shift. The index is at 633 nm, from ε∞ in a finite field, with that spectrum's dispersion. A defect's absorption can pull a cell's index below √ε∞.", "check_against_measurements": {"summary": "Against measurements on deposited films, at their measured densities, this method's mean error, and its root-mean-square error in a change, were: Young's modulus 15% high and 31% (9 cases, and 4 with no value); index 31% high and 76% (10 cases, and 7 with no value); dielectric constant κ 4% low and 23% (13 cases, and 1 with no value). Over amorphous materials of all sorts, they were 1% high and 2% for 50 bond lengths, and 1% high and 13% for 53 coordination numbers. The index did no better than predicting no change. No formation energy or thermal conductivity was compared.", "properties": {"Young's modulus": {"bar": "missed, with an error in a change of 31%, against a bar of 22% and 143% for predicting no change", "least_change_taken_as_resolved": "37%"}, "dielectric constant κ": {"bar": "missed, with an error in a change of 23%, against a bar of 15% and 40% for predicting no change", "least_change_taken_as_resolved": "27%"}, "mean bond length": {"bar": "missed, with an error in a change of 2.7% among films, against a bar of 2% and 22% for predicting no change", "least_change_taken_as_resolved": "4%"}, "mean coordination number": {"bar": "missed, with an error in a change of 13% (15% among films), against a bar of 10% and 69% for predicting no change", "least_change_taken_as_resolved": "17%"}}, "failed": {"refractive index": "an error in a change of 76%, against a bar of 3.5% and 18% for predicting no change"}}, "atoms_in_the_cell": {"C": 78, "H": 72}, "density_g_per_cm3": 1.716, "youngs_modulus_gpa": 107.009, "mean_coordination": 3.41, "mean_bond_length_angstrom": 1.457, "formation_energy_ev_per_atom": 0.053, "pressure_gpa": 5.726, "bulk_modulus_gpa": 86.196, "shear_modulus_gpa": 41.377, "hse06_gap_between_levels_at_gamma_ev": 0.262, "failures": ["It gave no response to a field. Its gap in r²SCAN is under 0.25 eV, which is too narrow for a finite field."], "structure_from_the_learned_potential": {"cubic_cell_side_angstrom": 9.922, "positions_angstrom": {"C": [[2.692, 2.01, 0.533], [7.262, 5.474, 3.91], [0.222, 6.225, 6.564], [5.938, 7.313, 2.647], [5.437, 6.831, 0.124], [7.154, 3.405, 9.862], [0.151, 3.405, 5.255], [0.014, 9.24, 4.081], [7.476, 3.34, 4.919], [8.232, 7.52, 3.847], [9.397, 2.918, 7.519], [4.669, 8.136, 9.905], [9.306, 6.268, 1.405], [3.994, 4.637, 9.613], [5.699, 6.286, 1.527], [4.128, 7.03, 4.487], [4.662, 1.454, 9.173], [0.719, 7.17, 7.668], [0.991, 7.821, 2.408], [0.556, 6.66, 5.147], [8.607, 5.275, 4.311], [2.964, 5.799, 6.739], [7.046, 6.803, 3.541], [8.533, 9.675, 9.077], [7.928, 0.064, 3.187], [5.769, 5.272, 7.946], [1.519, 3.912, 9.324], [1.954, 2.429, 9.216], [7.746, 9.601, 0.392], [4.593, 1.372, 6.703], [7.101, 5.905, 8.008], [0.21, 6.571, 2.656], [1.91, 2.392, 6.661], [7.944, 0.184, 7.955], [8.566, 8.886, 3.701], [8.005, 4.637, 0.076], [2.982, 7.165, 6.688], [7.697, 2.167, 0.602], [2.667, 1.964, 2.957], [3.93, 1.566, 5.469], [0.195, 0.065, 5.311], [2.039, 2.357, 4.182], [4.033, 1.64, 0.516], [3.407, 4.974, 5.645], [0.562, 2.902, 6.505], [4.804, 5.812, 9.056], [6.803, 0.889, 0.516], [6.587, 0.633, 7.952], [3.996, 1.54, 2.984], [3.389, 5.066, 3.161], [5.972, 0.972, 9.158], [2.521, 4.881, 0.009], [5.853, 0.654, 4.269], [3.945, 1.7, 7.928], [6.431, 0.353, 5.505], [1.991, 2.004, 1.733], [6.548, 0.448, 3.024], [1.799, 7.951, 1.199], [2.007, 7.844, 7.408], [2.624, 2.18, 7.902], [0.913, 3.159, 4.132], [8.674, 4.928, 1.215], [2.158, 9.245, 7.783], [5.881, 0.778, 6.711], [8.03, 5.628, 8.938], [8.791, 4.062, 4.914], [2.619, 2.092, 5.446], [3.738, 5.751, 4.423], [6.001, 0.855, 1.803], [1.056, 8.89, 3.277], [6.535, 4.187, 4.025], [4.682, 1.339, 1.76], [0.528, 1.874, 1.678], [7.172, 7.132, 7.167], [9.377, 6.535, 4.077], [4.602, 7.779, 3.287], [4.595, 1.281, 4.241], [3.96, 7.826, 5.755]], "H": [[8.632, 1.926, 0.117], [7.359, 9.735, 5.514], [1.253, 4.236, 8.326], [6.427, 7.066, 9.666], [1.039, 1.83, 9.21], [8.405, 9.541, 1.251], [4.05, 4.253, 2.861], [5.542, 4.275, 4.447], [9.08, 6.089, 6.678], [2.558, 9.384, 8.797], [5.338, 5.52, 6.98], [0.587, 3.57, 3.193], [8.1, 7.677, 7.253], [5.805, 4.189, 7.986], [1.216, 9.792, 7.749], [0.137, 1.64, 2.657], [8.544, 7.045, 1.277], [6.583, 5.665, 1.449], [4.971, 8.628, 8.982], [6.98, 6.911, 6.116], [6.379, 7.812, 7.494], [9.503, 0.965, 5.361], [2.411, 4.613, 3.287], [1.969, 9.474, 3.314], [2.471, 5.305, 7.552], [2.43, 7.088, 1.015], [4.92, 5.617, 1.83], [4.676, 8.828, 3.542], [2.244, 5.872, 9.576], [9.112, 3.931, 7.796], [9.902, 7.949, 7.853], [0.068, 6.42, 0.57], [7.594, 2.315, 4.573], [8.603, 0.884, 2.988], [1.366, 6.038, 4.771], [9.573, 9.382, 9.099], [7.151, 8.685, 0.407], [1.174, 8.06, 0.304], [4.83, 8.838, 0.797], [4.039, 3.873, 8.844], [6.155, 3.625, 0.321], [0.594, 3.989, 9.89], [8.845, 6.331, 8.986], [0.273, 1.046, 1.014], [3.852, 7.723, 2.499], [2.869, 9.731, 7.127], [6.349, 8.208, 2.184], [4.088, 6.411, 8.508], [0.961, 5.77, 2.714], [2.354, 4.888, 1.08], [0.986, 7.649, 5.173], [3.595, 8.812, 5.461], [9.601, 2.366, 8.42], [7.058, 3.266, 5.93], [8.672, 4.23, 2.039], [9.805, 9.344, 6.142], [4.478, 4.195, 0.559], [3.312, 5.779, 2.355], [0.026, 2.761, 1.313], [0.745, 6.588, 8.6], [1.23, 0.324, 5.478], [4.191, 4.253, 5.923], [7.031, 3.175, 8.808], [0.638, 5.24, 6.732], [2.419, 8.845, 1.256], [7.918, 2.35, 1.651], [8.507, 2.474, 7.078], [3.611, 7.961, 9.807], [4.917, 8.016, 6.247], [2.562, 4.326, 5.416], [8.486, 0.215, 7.03], [6.415, 3.718, 3.038]]}}, "structure_relaxed_by_dft": {"cubic_cell_side_angstrom": 9.922, "positions_angstrom": {"C": [[2.693, 2.024, 0.567], [7.28, 5.468, 3.865], [0.143, 6.274, 6.511], [5.962, 7.333, 2.605], [5.416, 6.87, 0.068], [7.155, 3.394, 9.847], [0.152, 3.407, 5.279], [0.045, 9.271, 4.072], [7.441, 3.403, 5.03], [8.266, 7.515, 3.796], [9.353, 2.894, 7.525], [4.616, 8.158, 9.861], [9.34, 6.244, 1.357], [3.958, 4.67, 9.599], [5.778, 6.326, 1.456], [4.135, 7.001, 4.44], [4.677, 1.461, 9.209], [0.698, 7.161, 7.642], [0.987, 7.833, 2.376], [0.567, 6.631, 5.094], [8.629, 5.252, 4.258], [2.901, 5.767, 6.653], [7.075, 6.8, 3.481], [8.561, 9.644, 9.151], [7.938, 0.114, 3.363], [5.741, 5.231, 7.93], [1.492, 3.923, 9.321], [1.948, 2.437, 9.244], [7.788, 9.618, 0.488], [4.602, 1.36, 6.747], [7.066, 5.882, 7.979], [0.246, 6.535, 2.611], [1.909, 2.394, 6.699], [7.961, 0.128, 8.025], [8.582, 8.889, 3.741], [8.016, 4.62, 0.043], [2.959, 7.14, 6.644], [7.685, 2.175, 0.634], [2.658, 1.943, 2.996], [3.932, 1.551, 5.513], [0.219, 0.044, 5.338], [2.04, 2.334, 4.218], [4.04, 1.649, 0.558], [3.341, 4.945, 5.547], [0.548, 2.886, 6.53], [4.78, 5.829, 9.019], [6.811, 0.879, 0.562], [6.593, 0.584, 8.001], [3.992, 1.521, 3.022], [3.491, 5.018, 3.076], [5.976, 0.946, 9.2], [2.481, 4.917, 9.914], [5.851, 0.645, 4.311], [3.953, 1.702, 7.967], [6.425, 0.313, 5.548], [1.986, 2.011, 1.763], [6.549, 0.452, 3.063], [1.855, 7.933, 1.198], [2.004, 7.833, 7.384], [2.628, 2.183, 7.933], [0.939, 3.182, 4.164], [8.71, 4.905, 1.171], [2.148, 9.25, 7.726], [5.888, 0.744, 6.762], [8.011, 5.613, 8.901], [8.796, 4.065, 4.925], [2.617, 2.077, 5.485], [3.756, 5.721, 4.356], [6.009, 0.834, 1.845], [1.056, 8.909, 3.235], [6.527, 4.197, 4.066], [4.679, 1.323, 1.797], [0.517, 1.898, 1.685], [7.09, 7.132, 7.164], [9.414, 6.504, 4.004], [4.62, 7.765, 3.247], [4.593, 1.269, 4.28], [3.932, 7.807, 5.701]], "H": [[8.628, 1.933, 0.161], [7.342, 9.67, 5.562], [1.236, 4.217, 8.305], [6.388, 7.133, 9.578], [1.033, 1.833, 9.236], [8.46, 9.646, 1.349], [4.184, 4.209, 2.827], [5.531, 4.34, 4.475], [8.988, 6.276, 6.574], [2.585, 9.397, 8.724], [5.299, 5.432, 6.952], [0.631, 3.613, 3.224], [7.995, 7.718, 7.273], [5.786, 4.15, 8.03], [1.196, 9.787, 7.733], [0.092, 1.594, 2.632], [8.577, 7.031, 1.259], [6.719, 5.808, 1.327], [4.898, 8.643, 8.923], [6.9, 6.927, 6.105], [6.268, 7.775, 7.507], [9.52, 0.944, 5.427], [2.513, 4.547, 3.147], [1.978, 9.497, 3.244], [2.37, 5.266, 7.445], [2.504, 7.067, 1.089], [5.099, 5.553, 1.77], [4.687, 8.814, 3.521], [2.204, 5.905, 9.543], [9.006, 3.914, 7.71], [9.895, 7.937, 7.892], [0.097, 6.416, 0.517], [7.485, 2.342, 4.799], [8.527, 1.015, 3.536], [1.341, 5.94, 4.759], [9.597, 9.323, 9.162], [7.237, 8.673, 0.562], [1.275, 7.993, 0.264], [4.786, 8.874, 0.744], [3.998, 3.888, 8.846], [6.145, 3.637, 0.272], [0.558, 3.999, 9.876], [8.824, 6.322, 8.94], [0.273, 1.12, 0.953], [3.87, 7.718, 2.455], [2.834, 9.736, 7.039], [6.365, 8.247, 2.17], [4.079, 6.426, 8.447], [1.024, 5.753, 2.649], [2.31, 4.939, 1.064], [1.052, 7.595, 5.083], [3.529, 8.78, 5.386], [9.565, 2.424, 8.473], [7.045, 3.474, 6.053], [8.69, 4.221, 2.011], [9.785, 9.278, 6.119], [4.442, 4.242, 0.556], [3.46, 5.724, 2.259], [0.028, 2.813, 1.364], [0.754, 6.531, 8.54], [1.252, 0.286, 5.54], [4.065, 4.162, 5.825], [7.059, 3.135, 8.794], [0.425, 5.245, 6.711], [2.452, 8.844, 1.253], [7.884, 2.372, 1.69], [8.502, 2.358, 7.102], [3.558, 7.966, 9.781], [4.882, 8.051, 6.19], [2.453, 4.366, 5.265], [8.506, 0.132, 7.097], [6.406, 3.653, 3.115]]}}, "run_times": ["melt and quenches on learned NEPs in LAMMPS, and an anneal on PET-MAD-S 1.6, 6 runs (150 atoms): 9,302 to 12,855 s each on 4 vCPUs (AMD EPYC).", "r²SCAN+rVV10 relaxation in VASP, 4 runs (150 atoms): 859 to 1,736 s each on 16 vCPUs (AMD EPYC, Intel Xeon).", "a step, with no result, 3 runs: 42 to 99 s each on 16 vCPUs (AMD EPYC, Intel Xeon).", "r²SCAN+rVV10 elastic constants in VASP, 4 runs (150 atoms): 851 to 2,537 s each on 16 vCPUs (AMD EPYC).", "HSE06 levels in VASP, 3 runs (150 atoms): 113 to 776 s each on 16 vCPUs (AMD EPYC, Intel Xeon).", "r²SCAN optical spectrum in VASP, 3 runs (150 atoms): 372 to 754 s each on 16 vCPUs (AMD EPYC, Intel Xeon)."]}